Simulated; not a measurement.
{"formula": "ZnS", "space_group": "P6_3mc", "property": "spin–orbit splittings at the band edges", "method": {"name": "r²SCAN with spin–orbit coupling", "program": "dft", "known_error": "In our tests on 11 semiconductors with no atom heavier than tellurium, r²SCAN's split-off energies were typically 5% under the measured ones (in Carrier and Wei, arXiv:cond-mat/0403409), while its gaps are usually too narrow, and its spin splittings have had only one test against measurement (Sakano et al., arXiv:1205.3005)."}, "notes": ["The bands, and so the gap, were made self-consistent with spin–orbit coupling, with no atom moved.", "The remaining notes are on the crystal's structure and ground state.", "The gap in r²SCAN is typically 20 to 30% too narrow, by our tests."], "caution": "Some of these results are doubtful; see the notes after them.", "structure": {"cell": {"a": 3.81, "c": 31.135}, "sites": [["Zn", "2a", 0, 0, 0], ["Zn", "2a", 0, 0, 0.2002], ["Zn", "2b", "1/3", "2/3", 0.1001], ["Zn", "2b", "1/3", "2/3", 0.4001], ["Zn", "2b", "1/3", "2/3", 0.8001], ["S", "2a", 0, 0, 0.075], ["S", "2a", 0, 0, 0.2751], ["S", "2b", "1/3", "2/3", 0.1752], ["S", "2b", "1/3", "2/3", 0.475], ["S", "2b", "1/3", "2/3", 0.8751]], "relaxed_in": "r²SCAN", "starting_structure": "a measured one from the Crystallography Open Database"}, "values": {"r²SCAN_gap_without_the_coupling_eV": 2.72, "r²SCAN_gap_with_the_coupling_eV": 2.7, "valence_top_at": "Γ", "conduction_bottom_at": "Γ", "valence_spin_splitting_meV": 0, "valence_spin_splitting_coefficient_α_eV_Å": "under 0.05", "conduction_spin_splitting_meV": 0, "conduction_spin_splitting_coefficient_α_eV_Å": "under 0.05"}, "measured": ["Measured on ZnS (phase not stated): band gap 3.6 eV (300 K).", "Measured on ZnS (zincblende, F-43m): band gap 3.68 eV (300 K).", "Measured on ZnS (zincblende, F-43m): band gap 3.66 eV (300 K)."], "ground_state": {"method": "r²SCAN", "program": "dft", "energy_above_hull_meV_per_atom": 0, "magnetic_order": "none"}, "notes_on_the_results": {"notes": ["Without the coupling, the valence edge at Γ has three levels within 16 meV. With it, the second pair of levels there lies 9.5 meV lower than the first, and the third 61 meV lower. The closest fit to one threefold level has a split-off energy of 55 meV. That doesn't count as a value, since without the coupling another level lies only 79 meV beyond them, and may be among those pairs.", "Without the coupling, the conduction edge isn't a threefold level that lies clear of the other bands, so it gets no split-off energy.", "Spins at the valence edge: the band's two branches lie within 1 meV of each other. Near Γ they have no splitting that is linear in k, or one with a coefficient under 0.05 eV Å.", "Spins at the conduction edge: the band's two branches lie within 1 meV of each other. Near Γ they have no splitting that is linear in k, or one with a coefficient under 0.05 eV Å."]}, "run_times": {"this_property": ["r²SCAN+SOC single point with band energies (20 atoms, 36 k-points, with a search for the band edges over many further k-points): 4.7 min on 16 vCPUs (AMD EPYC)."]}}